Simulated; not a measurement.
{"formula": "Ba2HOI", "space_group": "C2/m", "property": "relaxed structure and formation energy", "method": {"name": "r²SCAN+rVV10", "program": "dft"}, "notes": ["A learned potential took the relaxation's first steps, and DFT finished it. No distortion of lower symmetry was looked for, except any that an order of spins or orbitals brings, so the crystal may be unstable against one.", "The values with spin–orbit coupling rest on a further run, with no atom moved. All the others leave it out.", "The hull is built from a list of measured and predicted phases of these elements, in the same method. Most of those were relaxed by a learned potential and then loosely by DFT, which in a few left the potential's cell as it was.", "The formation energy leaves out zero-point energy, which matters with so much hydrogen.", "A label such as Ba1 counts that element's sites, in the structure's order.", "The formation energy is relative to bcc Ba, O₂ molecules, H₂ molecules and solid I₂.", "Our list of phases has no other structure of this formula, so none was compared.", "The gap in r²SCAN+rVV10 is typically 20 to 30% too narrow, by our tests."], "values": {"formation_energy_eV_per_atom": -2.023, "energy_above_hull_meV_per_atom": 4, "cohesive_energy_eV_per_atom": 4.24, "band_gap_eV": 3.24, "gap_is_direct": false, "least_direct_gap_eV": 3.65, "density_g_per_cm3": 4.95, "volume_Å3_per_atom": 28.08, "magnetic_order": "none", "formation_energy_with_spin_orbit_eV_per_atom": -2.019, "band_gap_with_spin_orbit_eV": 3.23, "least_direct_gap_with_spin_orbit_eV": 3.64, "dimensions_of_bonding": 3, "is_polar": false, "nearest_neighbours_Å": {"Ba–O": 2.52, "Ba–H": 2.57, "Ba–I": 3.65}, "neighbours": {"Ba1": "2 O at 2.54 Å (O–Ba–O 117°), 1 H at 2.61 Å and 5 I (2 at 3.73, 1 at 3.84 and 2 at 3.94 Å) [BaO₂HI₅ square antiprism]", "Ba2": "2 O at 2.52 and 2.57 Å (O–Ba–O 84°), 3 H (2 at 2.57 and 1 at 2.74 Å) and 2 I at 3.65 Å", "O": "4 Ba (1 at 2.52, 2 at 2.54 and 1 at 2.57 Å)", "H": "4 Ba (2 at 2.57, 1 at 2.61 and 1 at 2.74 Å)", "I": "7 Ba at 3.65 to 3.94 Å"}, "shortest_distances_of_other_pairs_Å": {"Ba–Ba": 3.79}, "lowest_mixture_of_other_formulas": [{"formula": "Ba4O3I2", "space_group": "Ibam", "share_of_atoms": 0.6, "formation_energy_eV_per_atom": -2.658, "structure_is_from": "our own calculations"}, {"formula": "Ba2H3I", "space_group": "P-3m1", "share_of_atoms": 0.4, "formation_energy_eV_per_atom": -1.081, "structure_is_from": "the Materials Project"}], "energy_above_that_mixture_meV_per_atom": 4}, "structure": {"cell": {"a": 14.122, "b": 4.338, "c": 10.561, "beta": 119.75}, "sites": [["Ba", "4i", 0.0406, 0, 0.3077], ["Ba", "4i", 0.3498, 0, 0.942], ["O", "4i", 0.4654, 0, 0.8213], ["H", "4i", 0.1505, 0, 0.9279], ["I", "4i", 0.33, 0, 0.3613]], "relaxed_in": "r²SCAN+rVV10", "before_relaxation": {"source": "a calculated one from the Alexandria database", "space_group": "C2/m", "cell": {"a": 14.436, "b": 4.4, "c": 10.877, "beta": 120.53}, "sites": [["Ba", "4i", 0.0399, 0, 0.3037], ["Ba", "4i", 0.3495, 0, 0.9406], ["O", "4i", 0.4659, 0, 0.8237], ["H", "4i", 0.1519, 0, 0.9324], ["I", "4i", 0.3309, 0, 0.3635]]}}, "notes_on_the_results": {"notes": ["Through its 2 O, 1 H and 5 I, Ba1 shares faces with 4 Ba, edges with 9 Ba, and corners with 8 Ba. Through its 2 O, 3 H and 2 I, Ba2 shares a face with 1 Ba, edges with 10 Ba, and corners with 4 Ba.", "The relaxed crystal is itself among the listed phases, one from Alexandria.", "No moments survive from a start with parallel spins.", "The band gap is indirect, from the zone-boundary point k = (0.5, 0.5, −0.5) to Γ. The least direct gap lies at a point near k = (0.39, 0, −0.05). Here k is in the reciprocal axes of the conventional cell."], "on_the_method": {"known_error": "On compounds with a large volume per atom in our tests, it missed measured formation enthalpies by 0.06 eV per atom and volumes by 1.7% on average. Its competing phases and elements may have used any of our builds. Put on one zero, their energies agreed within 0.13 meV per atom in nine of ten, but about one magnetic run in fifty ended in another state."}}, "run_times": {"relaxation_and_ground_state": ["The learned potential PET-MAD, first guess at the structure, which DFT may not use (10 atoms): 11 s on 4 vCPUs (AMD EPYC).", "r²SCAN+rVV10 single point, 2 runs (10 atoms): 4 s (24 k-points) and 8 s (36 k-points, spin-polarised) on 4 vCPUs (AMD EPYC).", "r²SCAN+rVV10 single point (10 atoms, 144 k-points): 8 s on 16 vCPUs (Intel Xeon).", "r²SCAN+rVV10 relaxation (10 atoms, 36 k-points, 6 steps): 9 s on 16 vCPUs (Intel Xeon).", "r²SCAN+rVV10 single point with band energies (10 atoms, 36 k-points, bands at 86 k-points): 9 s on 16 vCPUs (AMD EPYC).", "r²SCAN+rVV10 single point with band energies, 2 runs (10 atoms, 36 k-points): 6 s (bands at 11 k-points) and 31 s (bands at 38 k-points) on 4 vCPUs.", "r²SCAN+rVV10+SOC single point with band energies (10 atoms, 24 k-points, bands at 11 k-points): 11 s on 16 vCPUs (Intel Xeon).", "Together these used 14 vCPU-minutes."]}}